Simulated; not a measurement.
{"formula": "Cu2CrSe4", "space_group": "P-42m", "property": "relaxed structure and formation energy", "method": {"name": "r²SCAN+rVV10", "program": "dft", "known_error": "On layered crystals in our tests, it missed measured formation enthalpies by 0.08 eV per atom and volumes by 1.9% on average. Its competing phases and elements may have used one too. Put on one zero, their energies agreed within 0.13 meV per atom in nine of ten, but about one magnetic run in fifty ended in another state."}, "notes": ["A learned potential took the relaxation's first steps, and DFT finished it. No distortion of lower symmetry was looked for, except any that an order of spins or orbitals brings, so the crystal may be unstable against one.", "The hull is built from a list of measured and predicted phases of these elements, in the same method. Most of those were relaxed by a learned potential and then loosely by DFT, which in a few left the potential's cell as it was.", "In our tests the cohesive energies of 22 transition metals missed by 0.4 eV per atom on average, and a compound carries its elements' errors in proportion.", "The formation energy is relative to fcc Cu, antiferromagnetic bcc Cr and trigonal Se.", "r²SCAN+rVV10 puts Cu's and Ag's filled d levels too high, so such a compound's gap is typically 0.6 to 1.1 eV too narrow, and can close."], "caution": "Some of these results are doubtful; see the notes after them.", "structure": {"cell": {"a": 5.37, "c": 5.41}, "sites": [["Cu", "2e", 0.5, 0, 0], ["Cr", "1a", 0, 0, 0], ["Se", "4n", 0.2342, 0.2342, 0.258]], "relaxed_in": "r²SCAN+rVV10", "before_relaxation": {"source": "a calculated one, made by putting other elements into a structure from the Materials Project or the Crystallography Open Database and relaxing it with the learned potential PET-OMat", "space_group": "P-42m", "cell": {"a": 5.429, "c": 5.616}, "sites": [["Cu", "2e", 0.5, 0, 0], ["Cr", "1a", 0, 0, 0], ["Se", "4n", 0.2311, 0.2311, 0.2549]]}}, "values": {"formation_energy_eV_per_atom": -0.288, "energy_above_hull_meV_per_atom": 152, "cohesive_energy_eV_per_atom": 3.55, "band_gap_eV": 0.19, "gap_is_direct": false, "least_direct_gap_eV": 0.3, "density_g_per_cm3": 5.27, "volume_Å3_per_atom": 22.29, "magnetic_order": "none", "dimensions_of_bonding": 2, "is_polar": false, "nearest_neighbours_Å": {"Cr–Se": 2.26, "Cu–Se": 2.36}, "neighbours": {"Cu": "4 Se at 2.36 Å and 2 Cr at 2.69 Å [CuSe₄ tetrahedron, angles 106 to 116°]", "Cr": "4 Se at 2.26 Å and 4 Cu at 2.69 Å [CrSe₄ tetrahedron, angles 104 to 112°]", "Se": "1 Cr at 2.26 Å and 2 Cu at 2.36 Å"}, "shortest_distances_of_other_pairs_Å": {"Cu–Cu": 3.8}, "lowest_mixture_of_other_formulas": [{"formula": "CuCr2Se4", "space_group": "Fd-3m", "share_of_atoms": 0.5, "formation_energy_eV_per_atom": -0.708, "structure_is_from": "the Materials Project"}, {"formula": "CuSe", "space_group": "P-3m1", "share_of_atoms": 0.286, "formation_energy_eV_per_atom": -0.189, "structure_is_from": "our own calculations"}, {"formula": "CuSe2", "space_group": "Pnnm", "share_of_atoms": 0.214, "formation_energy_eV_per_atom": -0.147, "structure_is_from": "the Materials Project"}], "energy_above_that_mixture_meV_per_atom": 152}, "notes_on_the_results": {"notes": ["With a gap as narrow as this crystal's, r²SCAN+rVV10 can put the wrong valley lowest, as it does in Ge.", "Through its 4 Se, Cu shares edges with 2 Cr, and corners with 4 Cu (Cu–Se–Cu 107°). Through its 4 Se, Cr shares edges with 4 Cu.", "The strongest bonds, judged by their lengths, form layers, and the shortest contact between those is Se–Se at 3.63 Å.", "Another structure of this formula, one built by analogy with a form of Cu₂WSe₄, in space group I-42m, lies 8 meV per atom below the crystal. That structure has a formation energy of −0.296 eV per atom and 21.8 Å³ per atom, and is listed with 7 atoms in its primitive cell. On its own mesh of k-points, that structure's gap is 0.3 eV in r²SCAN+rVV10 (a full calculation, which looks between those k-points, may find it up to 1 eV narrower, or closed).", "No lower state came from starting with parallel or opposed spins.", "The band gap is indirect, from M to Γ. The least direct gap lies at M."]}, "run_times": {"relaxation_and_ground_state": ["r²SCAN+rVV10 single point, 16 runs: from 7 s (7 atoms, 150 k-points, light settings) to 37 s (14 atoms, 4×4×4 k-mesh, spin-polarised, light settings) on 4 vCPUs (AMD EPYC), summing to 4.9 min.", "r²SCAN+rVV10 single point, 3 runs (14 atoms, spin-polarised, light settings): from 17 s (5×5×5 k-mesh) to 20 s (128 k-points) on 16 vCPUs (AMD EPYC), summing to 55 s.", "r²SCAN+rVV10 relaxation (7 atoms, 108 k-points, 7 steps): 24 s on 4 vCPUs (AMD EPYC).", "r²SCAN+rVV10 relaxation, 5 runs: from 15 s (7 atoms, 250 k-points, 2 steps) to 51 s (14 atoms, 5×5×5 k-mesh, spin-polarised, 8 steps) on 16 vCPUs (AMD EPYC), summing to 2.6 min.", "r²SCAN+rVV10 single point with band energies, 2 runs (7 atoms, 128 k-points): 11 s (bands at 13 k-points) and 23 s (bands at 99 k-points) on 4 vCPUs (AMD EPYC).", "Together these used 80 vCPU-minutes."]}}